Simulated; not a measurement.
{"formula": "Na2Mg2WO6", "space_group": "C2/m", "property": "effective masses", "method": {"name": "r²SCAN without spin–orbit coupling or phonons, as the bare bands' conductivity masses, averaged over each edge's carriers at 300 K", "program": "The DFT code and BoltzTraP2 26.3.1", "known_error": "We have no test on bands as narrow as its holes', whose masses depend strongly on the functional, and whose real carriers often hop as small polarons, while in our tests the electrons' masses of 12 semiconductors were 8% off HSE06's."}, "notes": ["A carrier's mass is the harmonic mean over directions.", "The distance to the next band is the least at one k-point, among the states within 0.1 eV of the edge.", "Spin–orbit coupling on its heavy atoms can change the masses markedly.", "Coordinates of k are in the reciprocal axes of the conventional cell.", "The remaining notes are on the crystal's structure and ground state.", "In a wide-gap oxide of Ti, V, Nb, Ta, Mo or W, the gap in r²SCAN is typically 0 to 15% below the measured edge of absorption, by our tests."], "structure": {"cell": {"a": 5.29, "b": 8.944, "c": 5.755, "beta": 109.2}, "sites": [["Na", "4g", 0, 0.1751, 0], ["Mg", "4h", 0, 0.3362, 0.5], ["W", "2c", 0, 0, 0.5], ["O", "4i", 0.2376, 0, 0.3081], ["O", "8j", 0.2191, 0.1577, 0.6948]], "relaxed_in": "r²SCAN", "starting_structure": "a calculated one from the Alexandria database"}, "values": {"electron_mass_mₑ": 2.2, "electron_masses_by_direction_mₑ": {"at 2° from the normal to the ab plane": 9.5, "across that direction": 1.6}, "electron_density_of_states_mass_mₑ": 3.4, "effective_density_of_conduction_states_at_300_K_per_cm3": 1.6e+20, "conduction_bottom_at": "Γ", "distance_to_the_next_conduction_band_eV": 0.31, "hole_mass_mₑ": 4.8, "hole_masses_by_direction_mₑ": {"at 10° from [101]": 3.3, "along b": 5.1, "at 5° from [10−1]": 8.0}, "hole_density_of_states_mass_mₑ": 4.9, "effective_density_of_valence_states_at_300_K_per_cm3": 2.7e+20, "valence_top_at": "zone-boundary point k = (0, 1, 0)", "distance_to_the_next_valence_band_eV": 0.19}, "ground_state": {"method": "r²SCAN", "program": "dft", "energy_above_hull_meV_per_atom": 74, "magnetic_order": "none"}, "run_times": {"this_property": ["r²SCAN single point with band energies (11 atoms, 84 k-points, bands at 129 k-points): 15 s on 4 vCPUs (Intel Xeon).", "r²SCAN single point with band energies, 4 runs (11 atoms, 84 k-points): from 10 s to 19 s (both of those: bands at 320 k-points) on 16 vCPUs (Intel Xeon), summing to 59 s.", "BoltzTraP2, band interpolation and Boltzmann transport (11 atoms, 7 bands, 567 irreducible k-points): 15 s on 4 vCPUs (AMD EPYC).", "Together these used 18 vCPU-minutes."]}}